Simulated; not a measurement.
{"formula": "Pb5Bi2S8", "space_group": "P-3m1", "property": "Bader charges", "method": {"name": "r²SCAN+rVV10, with Bader's analysis of the density", "program": "our DFT code", "known_error": "In our tests on over 100 crystals, our DFT code's and VASP's mean charges of an element differed by 0.01 e in the median, and by about 0.3 e at most, in perchlorates, where our DFT code's match a calculation with all the electrons."}, "notes": ["Sites are numbered by element in the order of the structure's list, and are given only where an element's atoms differ by 0.05 e or more.", "A Bader charge is not an oxidation state: in a salt it's usually smaller, and in an alloy it also counts how the atoms share the space.", "Our own script averages the atoms' charges, and gives any maximum of the density on a bond between two like atoms of a non-metal or metalloid to those atoms.", "The values leave out spin–orbit coupling.", "The remaining notes are on the crystal's structure and ground state.", "The ground state's two gaps alone don't show whether spin–orbit coupling has inverted the bands.", "Without spin–orbit coupling, the gap in r²SCAN+rVV10 of a compound of Pb, Bi or Po can be far wider than the real one, as it is in PbTe and Bi₂Te₃.", "With spin–orbit coupling a gap in r²SCAN+rVV10 is usually too narrow, unless the bands are inverted, so it needn't be nearer the real one than the gap without."], "structure": {"cell": {"a": 4.131, "c": 26.537}, "sites": [["Pb", "1a", 0, 0, 0], ["Pb", "2d", "1/3", "2/3", 0.1317], ["Pb", "2d", "1/3", "2/3", 0.7362], ["Bi", "2c", 0, 0, 0.3981], ["S", "2c", 0, 0, 0.1975], ["S", "2d", "1/3", "2/3", 0.3292], ["S", "2d", "1/3", "2/3", 0.551], ["S", "2d", "1/3", "2/3", 0.9342]], "relaxed_in": "r²SCAN+rVV10", "starting_structure": "a calculated one, made by putting other elements into a structure from the Materials Project or the Crystallography Open Database and relaxing it with the learned potential PET-OMat"}, "values": {"mean_charges_e": {"Pb": 1.05, "Bi": 1.33, "S": -0.99}, "charges_of_unlike_sites_e": {"S1": -1.05, "S2": -1.04, "S3": -0.82, "S4": -1.05}, "mean_basin_volumes_Å3": {"Pb": 24.1, "Bi": 23.1, "S": 28.2}}, "ground_state": {"method": "r²SCAN+rVV10", "program": "our DFT code", "energy_above_hull_meV_per_atom": 16, "magnetic_order": "none"}, "run_times": {"this_property": ["Our DFT code, r²SCAN+rVV10 single point with Bader charges (15 atoms, 144 k-points): 17 s on 16 vCPUs (Intel Xeon)."]}}